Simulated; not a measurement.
{"formula": "Zn2VO4", "space_group": "P4_122", "property": "effective masses", "method": {"name": "r²SCAN+U without spin–orbit coupling or phonons, as the bare bands' conductivity masses, averaged over each edge's carriers at 300 K", "program": "The DFT code and BoltzTraP2 26.3.1"}, "notes": ["A carrier's mass is the harmonic mean over directions.", "The distance to the next band is the least at one k-point, among the states within 0.1 eV of the edge.", "The masses are averaged over magnetic domains.", "The moments are held in their order, which a real crystal may have lost at 300 K. Another order, even of nearly the same energy, can halve or double a heavy mass.", "These masses can depend strongly on the U, and with the same U two codes differed by a quarter in one of our tests. Real carriers in such a crystal may hop as small polarons, which are left out.", "The remaining notes are on the crystal's structure and ground state.", "r²SCAN+U can choose the wrong magnetic order, or give one to a crystal that really has none.", "A U can give moments to a compound with one d electron that really has none, as it does the metal SrVO₃, and VO₂, whose ions really pair."], "caution": "Some of these results are doubtful; see the notes after them.", "values": {"electron_mass_mₑ": 29, "electron_masses_by_direction_mₑ": {"in the ab plane": 26, "along c": 38}, "electron_density_of_states_mass_mₑ": 14, "effective_density_of_conduction_states_at_300_K_per_cm3": 1.4e+21, "conduction_bottom_at": "Γ", "distance_to_the_next_conduction_band_of_its_spin_eV": 0.03, "hole_mass_mₑ": 8.1, "hole_masses_by_direction_mₑ": {"in the ab plane": 6.7, "along c": 14}, "hole_density_of_states_mass_mₑ": 7.5, "effective_density_of_valence_states_at_300_K_per_cm3": 5.1e+20, "valence_top_at": "Z", "distance_to_the_next_valence_band_of_its_spin_eV": 0.1}, "structure": {"cell": {"a": 5.943, "c": 8.365}, "sites": [["Zn", "4a", 0, 0.2468, 0], ["Zn", "4c", 0.2524, 0.2524, 0.375], ["V", "4b", 0.5, 0.2437, 0], ["O", "8d", 0.0264, 0.269, 0.7501], ["O", "8d", 0.2695, 0.486, 0.9828]], "relaxed_in": "r²SCAN+U (U = 1 eV on V)", "starting_structure": "a calculated one from the Alexandria database"}, "ground_state": {"method": "r²SCAN+U", "program": "dft", "energy_above_hull_meV_per_atom": 19, "magnetic_order": "antiferromagnetic"}, "notes_on_the_results": {"notes": ["The gap of these bands, 1.19 eV, is well under HSE06's, 2.76, but HSE06 can overstate the gaps of such compounds, so either may be the nearer."], "on_the_method": {"known_error": "We have no test on magnets or on bands as narrow as its electrons' and holes', whose masses depend strongly on the functional and the U, and whose real carriers often hop as small polarons."}}, "run_times": {"this_property": ["r²SCAN+U single point with band energies, 5 runs (28 atoms, 150 k-points, spin-polarised): from 56 s (bands at 1 k-point) to 3.5 min (bands at 320 k-points) on 16 vCPUs (AMD EPYC), summing to 12 min.", "BoltzTraP2, band interpolation and Boltzmann transport (28 atoms, 12 bands, 224 irreducible k-points): 4 s on 4 vCPUs (Intel Xeon).", "Together these used 3.1 vCPU-hours."]}}